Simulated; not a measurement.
{"formula": "CaCuMg14O16", "space_group": "P4/mmm", "property": "magnetic ground state among collinear orders", "method": {"name": "r²SCAN", "program": "dft", "known_error": "On insulators without a U in our tests, it told rightly whether a magnet has a net moment or is an antiferromagnet in 124 of 135, missed measured ordered moments by 0.4 μB on average, and gave an order to 9 of 22 that really have none. Its competing phases and elements may have used any of our builds. Put on one zero, their energies agreed within 0.13 meV per atom in nine of ten, but about one magnetic run in fifty ended in another state."}, "notes": ["The moments are spins alone, and a site's is that within a sphere whose radius is about 0.4 of its atom's shortest bond.", "A label such as O2 counts that element's sites, in the structure's order."], "caution": "Some of these results are doubtful; see the notes after them.", "values": {"magnetic_order": "ferromagnetic", "kind_of_order_is_decided_in_this_method": true, "net_moment_μB_per_formula_unit": 1.0, "magnetisation_T": 0.038, "site_moments_μB": {"Cu": 0.67, "O2": 0.09, "O6": [0.08, 0.03]}, "list_of_orders_from_another_structure_or_filling": [{"order": "parallel spins", "energy_meV_per_magnetic_atom": 0}, {"order": "spins opposed in none of the Cu–Cu pairs at 4.28 Å and half at 8.49 Å", "energy_meV_per_magnetic_atom": 1.1}, {"order": "spins opposed in none of the Cu–Cu pairs at 4.28 Å and all at 8.49 Å", "energy_meV_per_magnetic_atom": 2.3}, {"order": "spins opposed in half of the Cu–Cu pairs at 4.28 Å and none at 8.49 Å", "energy_meV_per_magnetic_atom": 18.9}, {"order": "spins opposed in all of the Cu–Cu pairs at 4.28 Å and half at 8.49 Å", "energy_meV_per_magnetic_atom": 67}]}, "structure": {"cell": {"a": 8.489, "c": 4.276}, "sites": [["Ca", "1a", 0, 0, 0], ["Cu", "1c", 0.5, 0.5, 0], ["Mg", "2f", 0, 0.5, 0], ["Mg", "4j", 0.254, 0.254, 0], ["Mg", "4m", 0.2561, 0, 0.5], ["Mg", "4o", 0.2523, 0.5, 0.5], ["O", "1b", 0, 0, 0.5], ["O", "1d", 0.5, 0.5, 0.5], ["O", "2e", 0, 0.5, 0.5], ["O", "4k", 0.2506, 0.2506, 0.5], ["O", "4l", 0.264, 0, 0], ["O", "4n", 0.251, 0.5, 0]], "relaxed_in": "r²SCAN", "starting_structure": "a calculated one from the Alexandria database"}, "ground_state": {"method": "r²SCAN", "program": "dft", "energy_above_hull_meV_per_atom": 55}, "notes_on_the_results": {"notes": ["By their coarse meshes of k-points, the list's energies can be several meV off.", "The runs in the list of orders had another structure, spin state or filling of the orbitals than the ground state, so their energies don't measure the coupling of its spins.", "Another structure of this formula, one from the Materials Project in space group Pmmm, lies 6 meV per atom below the crystal.", "The pairs that O bridges at over 140° are Cu–O–Cu at 4.28 Å (180°).", "This is the lowest state found from 12 collinear starts. The list's distances and energies, per Cu, are from rougher runs with fewer k-points, on the structure to which parallel spins first relaxed. With the two compared states relaxed and with the full k-points, the best other state (spins opposed in all of the pairs at 4.28 Å and half at 8.49 Å) lies 10.0 meV per Cu higher. The gap depends on the magnetic order: on the k-points of the final runs in r²SCAN, an order with opposed spins at +10.0 meV per Cu has a gap about 0.4 eV wider than the given order's. The list leaves out further states, from +94 up.", "Parallel spins gain 30 meV per Cu on leaving the crystal's symmetry, under which the electrons share a degenerate level's orbitals equally. That comes from filling some of those orbitals rather than others, together with the distortion, and mostly from the filling if the atoms hardly move.", "A distortion to a lower symmetry strains the crystal by up to 0.5% and shifts atoms by up to 0.05 Å, which is averaged out in the structure that is given. Before that averaging, Cu has 6 O (2 at 2.05, 2 at 2.14 and 2 at 2.18 Å).", "Another order, which lay 1.1 meV per Cu above parallel spins in the rougher runs, has no final run on this state's structure. So their lead may be smaller.", "Without a U, the gap in r²SCAN of a compound with moments on an open d shell can be several times too narrow."]}}